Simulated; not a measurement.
{"formula": "Zr2VPt9", "space_group": "P4/mmm", "property": "orbital make-up of the electronic states", "method": {"name": "r²SCAN, with Löwdin's projections of the states", "program": "our DFT code", "known_error": "In our tests on 61 crystals, our DFT code and VASP agreed within 0.05 eV on a centre and 1 point on a share nine times in ten, but another choice of orbitals often changes a share by 10 to 60% of itself, and typically moves a centre by 0.1 eV, or by 0.3 for an early metal's d and 0.7 for a metal's p."}, "notes": ["Our DFT code projects the states on free atoms' orbitals, made orthogonal by Löwdin's method, and our own script averages over energy, so counts and shares are approximate.", "A shell's centre is the mean energy of the middle 80% of its filled states, over all its element's atoms, and its marks are the means around their 10% and 90% points. Its count includes its share of the bonds, so a formally empty shell has one too.", "Energies are from the Fermi level, and states are counted down to −12 eV, or −17 for Zr 4d and V 3d. A shell may have gaps between its marks, so its centre is a mean and needn't be a level. Weight in a distant band can pull a mark far out, and the centre too.", "Densities of states are of both spins, and are converged to about 5%, except beside narrow peaks and in dips. Those at the Fermi level are averaged over about 0.1 eV, so beside a steep edge they take in its tail.", "The rest of the states lies in shells that aren't named, such as most elements' outer s, or in no orbital, as between the atoms. Most metals' empty p shells aren't projected on, so their neighbours' counts and shares take in part of that weight.", "These states are calculated without spin–orbit coupling, which would split Pt 5d.", "The remaining notes are on the crystal's structure and ground state.", "r²SCAN can give a metal moments that are too large, or that the real one lacks, and can choose the wrong order."], "caution": "The crystal's structure or ground state is in some doubt; see the notes after the results.", "values": {"filled_shells": {"Zr 4d": {"electrons_per_atom": 2.9, "centre_eV": -3.97, "lower_mark_eV": -6.5, "upper_mark_eV": -1.2}, "V 3d": {"electrons_per_atom": 3.7, "centre_eV": -2.14, "lower_mark_eV": -5.5, "upper_mark_eV": -0.3}, "Pt 5d": {"electrons_per_atom": 9.0, "centre_eV": -3.76, "lower_mark_eV": -6.0, "upper_mark_eV": -1.3}}, "states_at_the_fermi_level_per_eV_per_atom": 0.37, "mean_states_per_eV_per_atom_in_ranges_from_the_fermi_level": {"−1.5 to 0 eV": 0.7, "−0.3 to 0 eV": 0.52, "0 to 0.3 eV": 0.26, "0 to 1.5 eV": 0.58}, "shares_at_the_fermi_level_percent": {"Pt 5d": 68, "V 3d": 19, "Zr 4d": 5, "the rest": 8}, "states_at_the_fermi_level_per_eV_per_atom_of_its_element": {"Zr 4d": 0.12, "V 3d": 0.86, "Pt 5d": 0.34}}, "structure": {"cell": {"a": 3.988, "c": 11.943}, "sites": [["Zr", "2g", 0, 0, 0.3291], ["V", "1a", 0, 0, 0], ["Pt", "1c", 0.5, 0.5, 0], ["Pt", "2e", 0, 0.5, 0.5], ["Pt", "2h", 0.5, 0.5, 0.3311], ["Pt", "4i", 0, 0.5, 0.1615]], "relaxed_in": "r²SCAN", "starting_structure": "a calculated one from the Alexandria database"}, "ground_state": {"method": "r²SCAN", "program": "our DFT code", "energy_above_hull_meV_per_atom": 17, "magnetic_order": "ferromagnetic", "kind_of_order_is_decided_in_this_method": false}, "notes_on_the_results": {"notes": ["Within 1.5 eV of the Fermi level the density of states, per eV and atom and averaged over about 0.1 eV, is highest (1.49) at the upper end of that range. Within 1.5 eV of the Fermi level it is lowest (0.17) at +0.30 eV.", "The remaining notes are on the crystal's structure and ground state.", "The magnetic order is undecided, since the lowest states are too close to rank with confidence."]}, "run_times": {"this_property": ["Our DFT code, r²SCAN single point with density of states, 2 runs (12 atoms, 1,734-point k-mesh for the density of states, spin-polarised): 1.7 min (243 k-points) and 2.8 min (980 k-points) on 16 vCPUs (Intel Xeon)."]}}